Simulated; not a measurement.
{"material": "amorphous Ta₆₂Si₃₈", "nominal_atomic_percent": {"Si": 38.0, "Ta": 62.0}, "how_its_cells_were_made": "The learned potential PET-MAD-S 1.6 cooled 6 melts of about 100 atoms (starting temperature 2800 to 3100 K) at 31 to 34 K/ps, with its pressure corrected to DFT's, to 45% of their starting temperature, and then to 300 K in a few ps. VASP, in r²SCAN at one k-point, without spin, then relaxed each glass's atoms and volume at 0 K. So fast a quench leaves more disorder than a real glass has, and the composition may really crystallise or unmix.", "cell": "Number 2 of 6. One cell's values scatter about the glass's.", "atoms_in_the_cell": {"Si": 38, "Ta": 62}, "structure": {"method": "A learned potential's quench, relaxed in r²SCAN by VASP.", "cubic_cell_side_angstrom": 11.82, "positions_angstrom": {"Si": [[11.38, 0.82, 10.44], [7.53, 3.49, 0.2], [10.29, 10.9, 1.17], [3.74, 7.41, 3.79], [5.26, 8.14, 10.38], [1.56, 0.44, 11.66], [2.89, 1.49, 7.14], [2.66, 7.91, 1.14], [6.33, 11.27, 6.59], [1.66, 5.57, 4.45], [1.59, 10.07, 5.38], [9.68, 2.96, 2.78], [8.11, 8.8, 6.95], [11.52, 3.8, 11.79], [8.57, 0.85, 0.43], [0.99, 2.62, 5.25], [4.96, 10.52, 1.79], [0.07, 10.04, 10.47], [4.8, 1.9, 3.33], [8.8, 6.61, 9.97], [5.76, 3.06, 8.26], [3.72, 10.29, 9.23], [10.21, 11.38, 4.87], [4.04, 1.28, 11.33], [5.6, 4.24, 10.48], [6.13, 8.79, 3.34], [5.03, 4.0, 4.76], [0.12, 7.56, 9.93], [10.7, 6.7, 2.12], [11.18, 11.04, 8.48], [7.76, 0.86, 5.33], [9.29, 3.79, 7.06], [7.74, 4.84, 2.12], [4.49, 5.28, 8.37], [1.5, 4.38, 10.43], [11.67, 7.14, 7.42], [1.14, 3.21, 8.31], [1.02, 1.9, 2.89]], "Ta": [[5.51, 10.74, 11.21], [5.8, 5.89, 3.29], [2.89, 3.45, 3.51], [6.66, 6.08, 11.73], [9.16, 11.02, 10.4], [2.72, 0.73, 4.61], [3.12, 5.62, 1.99], [10.39, 8.5, 0.18], [5.49, 8.79, 5.85], [9.08, 4.79, 4.55], [2.04, 7.61, 5.95], [9.25, 6.34, 7.25], [0.03, 4.41, 2.74], [6.83, 4.62, 6.43], [7.76, 1.56, 7.89], [6.21, 0.97, 1.42], [1.73, 0.33, 9.07], [8.03, 10.01, 4.61], [1.06, 7.88, 3.1], [3.66, 5.93, 11.03], [7.68, 8.62, 11.11], [11.02, 9.25, 5.98], [3.93, 7.93, 8.2], [9.52, 2.59, 10.6], [3.7, 10.74, 6.7], [7.65, 10.24, 1.54], [2.45, 8.62, 10.59], [10.96, 6.75, 4.8], [1.1, 9.96, 1.05], [0.49, 0.25, 6.44], [9.84, 8.76, 8.91], [9.11, 11.2, 7.14], [4.91, 3.44, 1.06], [5.24, 1.77, 6.0], [3.32, 9.86, 3.56], [10.71, 1.87, 8.22], [2.93, 4.02, 6.45], [8.87, 0.54, 2.97], [3.14, 0.55, 1.85], [4.54, 6.26, 6.02], [9.44, 5.25, 0.26], [11.15, 1.5, 1.1], [10.23, 2.14, 5.29], [7.91, 4.31, 9.26], [6.55, 1.75, 10.53], [8.17, 7.45, 2.19], [5.69, 11.46, 4.05], [4.92, 0.63, 8.69], [2.14, 3.12, 0.69], [0.4, 11.23, 3.36], [1.26, 9.34, 8.17], [6.68, 7.06, 8.31], [3.49, 3.1, 9.54], [7.16, 2.81, 3.69], [1.9, 6.06, 8.6], [11.76, 4.63, 6.44], [10.23, 9.2, 3.11], [0.78, 6.27, 0.25], [7.6, 7.14, 5.07], [5.16, 8.12, 1.09], [6.51, 10.0, 8.73], [10.91, 5.05, 9.31]]}}, "density": {"method": "The volume that VASP's r²SCAN gave after the learned potential's quench.", "known_error": "Against 31 measured amorphous metals it was 3% high on average, and its root-mean-square error in a change was 9%.", "g_per_cm3": 12.4}, "resistivity": {"method": "Calculated by the Kubo–Greenwood formula, in r²SCAN without spin, by our plane-wave PAW DFT code, at 500 eV on a shifted 3×3×3 mesh. The formula's delta function is broadened to a half-width of 0.1 eV at 1/e of its height. The conductivity is averaged over the axes. The structure is VASP's relaxed one, with no thermal motion, so the temperature enters only by the Fermi function. Spin–orbit coupling, localisation beyond the cell, and a real sample's impurities, voids and surfaces are left out.", "known_error": "It narrowly missed our bar on 93 measured amorphous metals with under 40% of Mn, Fe and Co. It was about 10% low on average, and the root-mean-square error of the logarithm was 26% (32% among films), against 53% for one constant. By a split made afterwards, the 71 that are based on transition metals give 21% against 28%, with 83% of clearly different pairs in the right order, where our bar is 85%. All ten that measure over 300 µΩ cm came out at 0.4 to 0.7 of that. Only one of the 93 held nitrogen, and none was a boride or phosphide of an early transition metal.", "at_300_k_microohm_cm": 185.0, "at_other_broadenings_microohm_cm": {"0.05 eV": 198.0, "0.2 eV": 191.0, "0.4 eV": 187.0}, "notes_on_the_results": {"cautions": ["Among the checked alloys that were calculated at 100 to 200 µΩ cm, one constant did as well as this method (22%), so a small difference from another such alloy may not be real."]}}, "density_of_states": {"method": "Our sums over the same levels, in r²SCAN without spin, by our plane-wave PAW DFT code, each broadened by exp(−x²/s²) with s = 0.15 eV, and counting both spins.", "known_error": "It wasn't checked against measurements. A measured Sommerfeld coefficient is larger than the bare one, by the electrons' coupling to vibrations and spins.", "at_the_fermi_level_per_ev_and_atom": 0.49}, "run_times": ["r²SCAN ground state and Kubo–Greenwood sums in our DFT code (100 atoms): 243 s on 16 vCPUs (AMD EPYC)."]}